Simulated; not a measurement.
{"formula": "ZnCoPdO4", "space_group": "Imma", "property": "relaxed structure and formation energy", "method": {"name": "r²SCAN+U (U = 2.3 eV on Co)", "program": "dft", "known_error": "On oxides and halides with a U in our tests, it missed measured formation enthalpies by 0.03 eV per atom and volumes by 1% on average. Its competing phases and elements may have used any of our builds. Put on one zero, their energies agreed within 0.13 meV per atom in nine of ten, but about one magnetic run in fifty ended in another state."}, "notes": ["A learned potential took the relaxation's first steps, and DFT finished it. No distortion of lower symmetry was looked for, except any that an order of spins or orbitals brings, so the crystal may be unstable against one.", "The hull is built from a list of measured and predicted phases of these elements, in the same method. Most of those were relaxed by a learned potential and then loosely by DFT, which in a few left the potential's cell as it was.", "The energies of the metals with a U, and of O₂, F₂ and Cl₂, each have a shift that is fitted to measured formation enthalpies.", "A label such as O1 counts that element's sites, in the structure's order.", "Our list of phases has no other structure of this formula, so none was compared.", "Its gap is called direct or indirect in the zone of the magnetic cell, which is twice as large as the crystal's primitive cell and folds its bands.", "In our tests on oxides, the gap in r²SCAN with a U missed measured ones by 0.5 eV on average, and was about as often too wide as too narrow.", "r²SCAN+U can choose the wrong magnetic order, or give one to a crystal that really has none."], "caution": "Some of these results are doubtful; see the notes after them.", "values": {"formation_energy_eV_per_atom": -1.145, "energy_above_hull_meV_per_atom": 53, "band_gap_eV": 0.27, "gap_is_direct": false, "least_direct_gap_eV": 0.52, "density_g_per_cm3": 6.38, "volume_Å3_per_atom": 10.96, "magnetic_order": "antiferromagnetic", "kind_of_order_is_decided_in_this_method": true, "net_moment_μB_per_formula_unit": 0.0, "dimensions_of_bonding": 3, "is_polar": false, "nearest_neighbours_Å": {"Zn–O": 1.94, "Pd–O": 2.01, "Co–O": 2.03}, "neighbours": {"Zn": "4 O (2 at 1.94 and 2 at 2.03 Å) [ZnO₄ tetrahedron, angles 103 to 113°]", "Co": "6 O (4 at 2.03 and 2 at 2.17 Å) [CoO₆ octahedron, angles 83 to 97°]", "Pd": "6 O (2 at 2.01 and 4 at 2.02 Å) [PdO₆ octahedron, angles 83 to 97°]", "O1": "1 Zn at 1.94 Å, 1 Pd at 2.01 Å and 2 Co at 2.03 Å", "O2": "2 Pd at 2.02 Å, 1 Zn at 2.03 Å and 1 Co at 2.17 Å"}, "shortest_distances_of_other_pairs_Å": {"Co–Co": 2.93, "Pd–Pd": 3.02, "Co–Pd": 3.02, "Zn–Pd": 3.42, "Zn–Zn": 3.44, "Zn–Co": 3.48}, "lowest_mixture_of_other_formulas": [{"formula": "ZnCo2O4", "space_group": "Fd-3m", "share_of_atoms": 0.5, "formation_energy_eV_per_atom": -1.439, "structure_is_from": "the Materials Project"}, {"formula": "ZnPd3O6", "space_group": "Cmmm", "share_of_atoms": 0.238, "formation_energy_eV_per_atom": -0.86, "structure_is_by_analogy": true}, {"formula": "Zn2PdO4", "space_group": "P4_122", "share_of_atoms": 0.167, "formation_energy_eV_per_atom": -1.264, "structure_is_from": "Alexandria"}, {"formula": "PdO", "space_group": "P4_2/mmc", "share_of_atoms": 0.095, "formation_energy_eV_per_atom": -0.66, "structure_is_from": "the Materials Project"}], "energy_above_that_mixture_meV_per_atom": 53}, "structure": {"cell": {"a": 5.86, "b": 6.039, "c": 8.673}, "sites": [["Zn", "4e", 0, 0.25, 0.6458], ["Co", "4c", 0.25, 0.25, 0.25], ["Pd", "4a", 0, 0, 0], ["O", "8h", 0, 0.0177, 0.2311], ["O", "8i", 0.2296, 0.25, 0.0001]], "relaxed_in": "r²SCAN+U (U = 2.3 eV on Co)", "before_relaxation": {"source": "a calculated one from the Alexandria database", "space_group": "Imma", "cell": {"a": 5.928, "b": 6.128, "c": 8.777}, "sites": [["Zn", "4e", 0, 0.25, 0.6459], ["Co", "4c", 0.25, 0.25, 0.25], ["Pd", "4a", 0, 0, 0], ["O", "8h", 0, 0.0209, 0.2324], ["O", "8i", 0.2311, 0.25, 0.0023]]}}, "notes_on_the_results": {"notes": ["Through its 4 O, Zn shares corners with 6 Co and 6 Pd. Through its 6 O, Co shares edges with 2 Co and 4 Pd, and corners with 6 Zn. Through its 6 O, Pd shares edges with 4 Co and 2 Pd, and corners with 6 Zn.", "The formation energy is relative to hcp Zn, Co's fitted energy, fcc Pd (ferromagnetic in r²SCAN, unlike the real metal; the moments lower that metal by about 10 meV per Pd atom) and O₂'s fitted energy.", "Occupations of the d shells' natural orbitals, out of 1 for each spin, with U = 2.3 eV on Co: Co, majority 1.00 × 2, 0.99 × 3 and minority 0.98, 0.97, 0.17, 0.10, 0.05.", "The electrons with a U may settle in several states, and this is the lowest that a search found in this cell."]}, "run_times": {"relaxation_and_ground_state": ["The learned potential PET-OMat, first guess at the structure, which DFT may not use (14 atoms): 7 s on 4 vCPUs (Intel Xeon).", "r²SCAN+U single point, 11 runs: from 10 s (14 atoms, 5×5×5 k-mesh, light settings) to 25 s (28 atoms, 18 k-points, spin-polarised, light settings) on 4 vCPUs (AMD EPYC), summing to 3.2 min.", "r²SCAN+U single point, 12 runs: from 10 s (14 atoms, 576 k-points) to 94 s (28 atoms, 288 k-points, spin-polarised) on 16 vCPUs (AMD EPYC), summing to 6.1 min.", "r²SCAN+U search for the lowest filling of the orbitals, 2 runs (spin-polarised, light settings): 38 s (28 atoms, 8 k-points) and 79 s (14 atoms, 16 k-points) on 4 vCPUs (AMD EPYC).", "r²SCAN+U relaxation, 2 runs (14 atoms): 14 s (245 k-points, 11 steps) and 21 s (288 k-points, spin-polarised, 5 steps) on 16 vCPUs (AMD EPYC).", "r²SCAN+U single point with band energies, 3 runs (28 atoms, 288 k-points, spin-polarised): from 69 s (bands at 25 k-points) to 2.8 min (bands at 150 k-points) on 16 vCPUs (AMD EPYC), summing to 5.5 min.", "Together these used 3.6 vCPU-hours."]}}